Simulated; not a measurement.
{"step": "TaBr2* → TaBr* + Br*", "face": "TaSi₂(10-12)", "about": "Part of a network of reactions for the thermal atomic layer deposition of TaSi2 on itself. The slab was cut from the crystal at rev-vdW-DF2's lattice (a = 4.800, c = 6.586 Å), and is 7.6 Å thick, with its lowest 52% of atoms held and Si outermost. In rev-vdW-DF2 it had the lowest surface energy of 24 endings of 6 low-index faces that aren't polar, each in its smallest cell, at chemical potentials midway between those of the film's equilibria with its two neighbouring solids. In rev-vdW-DF2's tests of this slab with Cl, CO and an adatom, a finer k-mesh than the energies' moved an energy of adsorption by up to 0.009 eV (0.6%), a wider cell (where the site was the same) by 0.01 eV (0.7%), and more held layers by 0.06 eV (3.8%), where the percentages are of those energies' mean size.", "method": "Plane-wave PAW DFT in our DFT code. rev-vdW-DF2 made the structures and vibrations, from starts that learned potentials proposed, and r²SCAN+rVV10, optB88-vdW and RPBE are single points on those structures. optB88-vdW is close kin to rev-vdW-DF2, so their agreement shows little, and RPBE has no dispersion, so it binds large fragments too weakly. A star marks what is adsorbed. Each fragment is alone in its cell on a clean face, where a film that grows is crowded and rough. Energies are electronic, with no zero-point energy unless they say so. The slab is Ta27Si60, with its lowest 45 atoms held, in a cell of 1.53 nm² by 25 Å, with a dipole correction. Its k-mesh is 2×2 shifted for structures and 3×3 shifted for energies, which are extrapolated from a Gaussian smearing of 0.2 eV. Each energy had a search for lower electronic states. rev-vdW-DF2's also tested for a magnet, and the other methods have spin only where it found one. Wavenumbers are with the slab held still, so by the reduced mass the stretch of a bond to one of its atoms is too low, by up to about half where that atom is much the lighter. Reactants and products are each at their lowest found, and apart, from runs that aren't among those timed here. Atoms count as bonded within 1.22 times the sum of their covalent radii plus 0.1 Å, and hollows of different stacking aren't told apart.", "search": "The learned potential PET-MAD began 18 scans and 40 guesses with the bonds half made, and refined the lowest, which it also tried at 24 other places. Another learned potential climbed from 32 copies of the lowest tops. DFT tried 3 of the lowest paths, and a lower one may exist. Moves between sites and conformers are taken to be faster than the step. One calculator jumped between all these structures, which is the likely cause of any warning on its trajectory's energy.", "known_errors": ["Against 15 barriers of small molecules on Ru, Rh, Ir and NiAl, derived from measurements (three are those of functionals that match molecular beams, one of them RPBE), the mean absolute error was 0.41 eV (46% of the mean size) in rev-vdW-DF2, 0.50 (55%) in r²SCAN+rVV10, 0.35 (39%) in optB88-vdW and 0.16 (18%) in RPBE. On average rev-vdW-DF2 put the 7 from the gas 0.56 eV (77%) too low, the 5 splittings on the surface 0.29 eV (31%) too low and the 3 recombinations 0.28 eV (22%) too high. In rev-vdW-DF2, 29 differences between them of over 0.2 eV (0.87 on average) were 58% off, and 86% had the right sign. So rev-vdW-DF2 missed our pass mark (0.2 eV and 25%, with differences under 50% off and 85% right in sign). RPBE met it. Trends between faces are barely tested. No measured case had a halogen, a precursor or a large ligand, or was on Mo or a silicide.", "In all 26 whole reactions that were checked against tabulated enthalpies (of metal halides, carbonyls and RuO₄), all four methods put the way from the gaseous precursor to the film too far uphill, by a mean 1.6 to 1.9 eV a molecule (47% to 57% of the mean size). Their spread doesn't show this error, and how it's shared among the steps is unknown.", "A random 162 steps were searched again on PET-MAD alone, about three times as hard and from another seed. In rev-vdW-DF2 its top was over 0.1 eV lower (about 14% of a typical barrier) in 24, and that much higher in 11. Only 10 of the lower ones were converged saddles that lead to the products, and those were at most 0.5 eV lower.", "As a test of the program alone, VASP made r²SCAN+rVV10 single points on the same structures for 1099 steps of smaller fragments without spin. Its barriers differed from our DFT code's by a mean 0.004 eV (0.6% of their mean size), and by at most 0.03."], "outcome": "The top is a saddle that was converged on DFT's forces, with a negative curvature along its mode. DFT relaxations from its two sides gave the structures before and after it. Those could stop at 0.05 eV/Å, so either may be a shelf and no true minimum.", "top_above_the_reactants_eV": {"rev-vdW-DF2": 0.25, "r²SCAN+rVV10": 0.3, "optB88-vdW": 0.23, "RPBE": 0.2, "range": "0.10 eV, 41% of their mean size (0.07 eV without RPBE)"}, "reaction_energy_eV": {"rev-vdW-DF2": -0.1, "r²SCAN+rVV10": -0.19, "optB88-vdW": -0.07, "RPBE": -0.15, "range": "0.12 eV, 94% of their mean size (0.12 eV without RPBE)", "signs": "agree"}, "rates": {"about": "By transition-state theory, at kT/h over the highest in free energy of the top and the two sides, with no tunnelling, diffusion or count of equivalent paths. Where two fragments meet, a constant is per site, and is to be multiplied by both coverages. The adsorbate's atoms vibrate harmonically on a rigid slab, with imaginary modes and those under 50 cm⁻¹ raised to that, which understates the entropy of what is loosely bound.", "°C": [200, 300, 400], "forward": {"rev-vdW-DF2_zero_point_change_to_the_top_eV": -0.01, "rev-vdW-DF2_prefactor_over_the_top_at_300_°C_per_s": "2.5e+12", "log10_rate_constant_per_s": {"rev-vdW-DF2": [9.8, 10.3, 10.6], "r²SCAN+rVV10": [9.2, 9.8, 10.2], "optB88-vdW": [10.0, 10.4, 10.7], "RPBE": [10.3, 10.7, 10.9], "range": [1.1, 0.9, 0.7], "range_without_RPBE": [0.8, 0.6, 0.5]}}, "backward": {"rev-vdW-DF2_zero_point_change_to_the_top_eV": -0.01, "rev-vdW-DF2_prefactor_over_the_top_at_300_°C_per_s": "3.6e+12", "log10_rate_constant_per_s": {"rev-vdW-DF2": [8.9, 9.6, 10.0], "r²SCAN+rVV10": [7.3, 8.2, 8.9], "optB88-vdW": [9.5, 10.0, 10.4], "RPBE": [8.9, 9.5, 10.0], "range": [2.2, 1.8, 1.5], "range_without_RPBE": [2.2, 1.8, 1.5]}}}, "in_rev-vdW-DF2": {"apart": {"TaBr2*": "Ta to 5 Si and 2 Ta; Br to 1 Ta", "TaBr*": "Ta to 5 Si and 2 Ta", "Br*": "Br to 1 Si and 1 Ta"}, "along_the_path": {"before": {"eV_against_the_top_on_the_structures_mesh": -0.22, "parting_Ta1–Br3_Å": 2.69, "bonded": "Ta to 5 Si and 2 Ta; Br to 1 Ta"}, "top": {"eV_against_the_top_on_the_structures_mesh": 0.0, "parting_Ta1–Br3_Å": 3.45, "bonded": "Ta to 5 Si and 2 Ta; Br to 1 Si and 1 Ta"}, "after": {"eV_against_the_top_on_the_structures_mesh": -0.04, "parting_Ta1–Br3_Å": 3.87, "bonded": "Ta to 5 Si and 2 Ta; Br to 1 Si and 1 Ta"}}, "at_the_top": {"bonds_to_the_slab_Å": {"Ta1–Si(s)": [2.55, 2.58, 2.63, 2.71, 2.77], "Ta1–Ta(s)": [3.18, 3.23], "Br3–Ta(s)": [2.68], "Br3–Si(s)": [2.9]}, "own_bonds_Å": {"Ta1–Br2": 2.45}, "bader_charge_e": 0.07, "bader_charges_e": {"Ta1": 1.11, "Br2": -0.51, "Br3": -0.53}, "work_function_eV": {"clean": 4.94, "with_it": 5.13}, "d_band_centre_of_the_bonded_atoms_when_clean_eV": 0.62, "largest_move_of_a_slab_atom_Å": 0.3, "wavenumbers_cm-1": "49i 26 40 44 91 118 137 148 254", "structure_Å": "Ta1 0.00 0.00 0.93; Br2 0.27 -0.63 3.28; Br3 0.90 3.16 1.97; Si(s) -0.21 0.15 -1.64; Ta(s) -2.63 -0.83 -0.76; Ta(s) 0.58 2.70 -0.65; Si(s) 1.62 -1.47 -0.66; Si(s) -0.79 -2.48 -0.02; Si(s) 2.31 0.80 -0.03; Si(s) -1.88 1.52 0.10; Si(s) 1.48 5.24 0.04"}}, "run_times": ["a search for a fragment's poses with the learned potential PET-MAD (90 atoms): 523 s on 16 vCPUs (AMD EPYC).", "a search for a step's saddles with the learned potential PET-MAD (90 atoms): 1,201 s on 16 vCPUs (AMD EPYC).", "rev-vdW-DF2 search for a saddle and its ends in our DFT code, with the learned potential PET-MAD choosing the steps (90 atoms): 1,208 s on 16 vCPUs (AMD EPYC).", "rev-vdW-DF2 relaxation of a slab in our DFT code (87 atoms): 36 s on 16 vCPUs (AMD EPYC).", "rev-vdW-DF2 single point on a slab in our DFT code, with a search for lower electronic states, 3 runs (87 to 90 atoms): 24 to 365 s each on 16 vCPUs (AMD EPYC).", "r²SCAN+rVV10 single point on a slab in our DFT code, with a search for lower electronic states, 2 runs (87 to 90 atoms): 135 to 398 s each on 16 vCPUs (AMD EPYC, Intel Xeon).", "optB88-vdW single point on a slab in our DFT code, with a search for lower electronic states, 2 runs (87 to 90 atoms): 43 to 111 s each on 16 vCPUs (AMD EPYC).", "RPBE single point on a slab in our DFT code, with a search for lower electronic states, 2 runs (87 to 90 atoms): 48 to 92 s each on 16 vCPUs (AMD EPYC).", "searches for saddles and their ends with a learned potential, and not DFT (90 atoms): 19 s on one shared H100.", "rev-vdW-DF2 force constants of an adsorbate by finite differences in our DFT code (90 atoms): 430 s on 16 vCPUs (AMD EPYC)."]}